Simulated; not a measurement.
{"step": "CH3C(CH2)O* → CH3CCH2* + O*", "face": "Mo(110)", "about": "Part of a network of reactions for the thermal atomic layer deposition of Mo on itself. The slab was cut from the crystal at rev-vdW-DF2's lattice (a = 3.149 Å), and is 6.7 Å thick, with its lowest 50% of atoms held. In rev-vdW-DF2's tests of this slab with Cl, CO and an adatom, a finer k-mesh than the energies' moved an energy of adsorption by up to 0.03 eV (1.5%), a wider cell (where the site was the same) by 0.02 eV (0.8%), and more held layers by 0.02 eV (0.9%), where the percentages are of those energies' mean size. ", "method": "Plane-wave PAW DFT in our DFT code. rev-vdW-DF2 made the structures and vibrations, from starts that learned potentials proposed, and r²SCAN+rVV10, optB88-vdW and RPBE are single points on those structures. optB88-vdW is close kin to rev-vdW-DF2, so their agreement shows little, and RPBE has no dispersion, so it binds large fragments too weakly. A star marks what is adsorbed. Each fragment is alone in its cell on a clean face, where a film that grows is crowded and rough. Energies are electronic, with no zero-point energy unless they say so. The slab is Mo64, with its lowest 32 atoms held, in a cell of 1.12 nm² by 25 Å, with a dipole correction. Its k-mesh is 2×2 shifted for structures and 3×3 for energies, which are extrapolated from a Gaussian smearing of 0.2 eV. Each energy had a search for lower electronic states. rev-vdW-DF2's also tested for a magnet, and the other methods have spin only where it found one. Wavenumbers are with the slab held still, so by the reduced mass the stretch of a bond to one of its atoms is too low, by up to about half where that atom is much the lighter. Reactants and products are each at their lowest found, and apart, from runs that aren't among those timed here. Atoms count as bonded within 1.22 times the sum of their covalent radii plus 0.1 Å, and hollows of different stacking aren't told apart.", "search": "The learned potential PET-MAD began 18 scans and 40 guesses with the bonds half made, and refined the lowest, which it also tried at 24 other places. Another learned potential climbed from 32 copies of the lowest tops. DFT tried 4 of the lowest paths, and a lower one may exist. Moves between sites and conformers are taken to be faster than the step. One calculator jumped between all these structures, which is the likely cause of any warning on its trajectory's energy.", "known_errors": ["Against 15 barriers of small molecules on Ru, Rh, Ir and NiAl, derived from measurements (three are those of functionals that match molecular beams, one of them RPBE), the mean absolute error was 0.41 eV (46% of the mean size) in rev-vdW-DF2, 0.50 (55%) in r²SCAN+rVV10, 0.35 (39%) in optB88-vdW and 0.16 (18%) in RPBE. On average rev-vdW-DF2 put the 7 from the gas 0.56 eV (77%) too low, the 5 splittings on the surface 0.29 eV (31%) too low and the 3 recombinations 0.28 eV (22%) too high. In rev-vdW-DF2, 29 differences between them of over 0.2 eV (0.87 on average) were 58% off, and 86% had the right sign. So rev-vdW-DF2 missed our pass mark (0.2 eV and 25%, with differences under 50% off and 85% right in sign). RPBE met it. Trends between faces are barely tested. No measured case had a halogen, a precursor or a large ligand, or was on Mo or a silicide.", "A random 162 steps were searched again on PET-MAD alone, about three times as hard and from another seed. In rev-vdW-DF2 its top was over 0.1 eV lower (about 14% of a typical barrier) in 24, and that much higher in 11. Only 10 of the lower ones were converged saddles that lead to the products, and those were at most 0.5 eV lower.", "As a test of the program alone, VASP made r²SCAN+rVV10 single points on the same structures for 1099 steps of smaller fragments without spin. Its barriers differed from our DFT code's by a mean 0.004 eV (0.6% of their mean size), and by at most 0.03."], "outcome": "The top is a saddle that was converged on DFT's forces, with a negative curvature along its mode. DFT relaxations from its two sides gave the structures before and after it. Those could stop at 0.05 eV/Å, so either may be a shelf and no true minimum.", "top_above_the_reactants_eV": {"rev-vdW-DF2": 0.65, "r²SCAN+rVV10": 0.65, "optB88-vdW": 0.64, "RPBE": 0.71, "range": "0.07 eV, 11% of their mean size (0.01 eV without RPBE)"}, "reaction_energy_eV": {"rev-vdW-DF2": -1.53, "r²SCAN+rVV10": -1.66, "optB88-vdW": -1.49, "RPBE": -1.41, "range": "0.25 eV, 16% of their mean size (0.17 eV without RPBE)", "signs": "agree"}, "rates": {"about": "By transition-state theory, at kT/h over the highest in free energy of the top and the two sides, with no tunnelling, diffusion or count of equivalent paths. Where two fragments meet, a constant is per site, and is to be multiplied by both coverages. The adsorbate's atoms vibrate harmonically on a rigid slab, with imaginary modes and those under 50 cm⁻¹ raised to that, which understates the entropy of what is loosely bound.", "°C": [200, 300, 400], "forward": {"rev-vdW-DF2_zero_point_change_to_the_top_eV": -0.09, "rev-vdW-DF2_prefactor_over_the_top_at_300_°C_per_s": "1.2e+13", "log10_rate_constant_per_s": {"rev-vdW-DF2": [7.1, 8.2, 9.0], "r²SCAN+rVV10": [7.0, 8.1, 8.9], "optB88-vdW": [7.1, 8.2, 9.0], "RPBE": [6.4, 7.6, 8.5], "range": [0.7, 0.6, 0.5], "range_without_RPBE": [0.1, 0.1, 0.1]}}, "backward": {"rev-vdW-DF2_zero_point_change_to_the_top_eV": 0.0, "rev-vdW-DF2_prefactor_over_the_top_at_300_°C_per_s": "1.4e+13", "log10_rate_constant_per_s": {"rev-vdW-DF2": [-10.1, -6.0, -3.1], "r²SCAN+rVV10": [-11.5, -7.2, -4.1], "optB88-vdW": [-9.6, -5.6, -2.8], "RPBE": [-9.5, -5.5, -2.7], "range": [2.0, 1.7, 1.4], "range_without_RPBE": [1.9, 1.6, 1.3]}}}, "in_rev-vdW-DF2": {"apart": {"CH3C(CH2)O*": "C to 2 Mo; H to 1 Mo; C to 1 Mo; O to 2 Mo", "CH3CCH2*": "C to 2 Mo; H to 1 Mo; C to 3 Mo; C to 1 Mo", "O*": "O to 3 Mo"}, "along_the_path": {"before": {"eV_against_the_top_on_the_structures_mesh": -0.66, "parting_C4–O9_Å": 1.39, "bonded": "C to 2 Mo (×2); H to 1 Mo; O to 2 Mo"}, "top": {"eV_against_the_top_on_the_structures_mesh": 0.0, "parting_C4–O9_Å": 1.82, "bonded": "C to 2 Mo (×2); O to 3 Mo"}, "after": {"eV_against_the_top_on_the_structures_mesh": -1.43, "parting_C4–O9_Å": 2.84, "bonded": "C to 3 Mo; H to 1 Mo; C to 2 Mo; O to 3 Mo"}}, "at_the_top": {"bonds_to_the_slab_Å": {"C1–Mo(s)": [2.25, 2.49], "C4–Mo(s)": [2.25, 2.33], "O9–Mo(s)": [2.06, 2.12, 2.35]}, "own_bonds_Å": {"C1–H2": 1.1, "C1–H3": 1.13, "C1–C4": 1.48, "C4–C5": 1.5, "C5–H6": 1.1, "C5–H7": 1.1, "C5–H8": 1.1}, "bader_charge_e": -1.42, "bader_charges_e": {"C1": -0.4, "H2": 0.04, "H3": 0.01, "C4": -0.2, "C5": 0.04, "H6": 0.01, "H7": 0.03, "H8": 0.03, "O9": -0.99}, "work_function_eV": {"clean": 4.84, "with_it": 4.32}, "d_band_centre_of_the_bonded_atoms_when_clean_eV": -0.21, "largest_move_of_a_slab_atom_Å": 0.16, "wavenumbers_cm-1": "539i 100 130 190 199 236 304 364 400 428 481 515 857 886 951 987 1075 1157 1320 1334 1399 1418 2583 2916 2960 2987 2991", "structure_Å": "C1 0.00 0.00 1.92; H2 0.06 0.71 2.77; H3 -1.00 -0.53 2.02; C4 1.16 -0.93 1.88; C5 1.94 -1.19 3.14; H6 2.78 -1.88 2.97; H7 2.35 -0.23 3.48; H8 1.29 -1.60 3.92; O9 0.54 -2.57 1.38; Mo(s) -1.55 0.63 0.08; Mo(s) 1.17 0.56 0.09; Mo(s) 2.12 -1.94 0.12; Mo(s) 0.36 -4.50 0.07; Mo(s) -0.78 -1.96 -0.07"}}, "run_times": ["a search for a fragment's poses with the learned potential PET-MAD (73 atoms): 268 s on 16 vCPUs (AMD EPYC).", "a search for a step's saddles with the learned potential PET-MAD (73 atoms): 792 s on 16 vCPUs (AMD EPYC).", "rev-vdW-DF2 search for a saddle and its ends in our DFT code, with the learned potential PET-MAD choosing the steps, 2 runs (73 atoms): 1,196 to 3,105 s each on 16 vCPUs (AMD EPYC).", "rev-vdW-DF2 relaxation of a slab in our DFT code (64 atoms): 29 s on 16 vCPUs (AMD EPYC).", "rev-vdW-DF2 single point on a slab in our DFT code, with a search for lower electronic states, 3 runs (64 to 73 atoms): 20 to 488 s each on 16 vCPUs (AMD EPYC).", "r²SCAN+rVV10 single point on a slab in our DFT code, with a search for lower electronic states, 2 runs (64 to 73 atoms): 166 to 178 s each on 16 vCPUs (AMD EPYC).", "optB88-vdW single point on a slab in our DFT code, with a search for lower electronic states, 2 runs (64 to 73 atoms): 41 to 93 s each on 16 vCPUs (AMD EPYC).", "RPBE single point on a slab in our DFT code, with a search for lower electronic states, 2 runs (64 to 73 atoms): 45 to 88 s each on 16 vCPUs (AMD EPYC).", "searches for saddles and their ends with a learned potential, and not DFT (73 atoms): 7 s on one shared H100.", "rev-vdW-DF2 force constants of an adsorbate by finite differences in our DFT code, 2 runs (73 atoms): 627 to 749 s each on 16 vCPUs (AMD EPYC)."]}